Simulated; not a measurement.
{"formula": "MgCrSe2", "space_group": "P4/mmm", "property": "altermagnetism and spin splitting", "method": {"name": "r²SCAN", "program": "dft", "known_error": "Its classing of a given order agreed with a second analysis for all 137 antiferromagnets in our tests, so it is as sure as the calculated order and structure."}, "notes": ["In the calculated order, spins are opposed in all of the Cr–Cr pairs at 3.81 Å and in none at 5.40 Å. The real crystal's pattern can be another.", "The remaining notes are on the crystal's structure and ground state.", "Without a U, r²SCAN can turn an insulating sulfide or selenide with moments into a metal, as r²SCAN did GaV₄S₈ in our tests, though most such metals had no gap in HSE06 either.", "r²SCAN can give a metal moments that are too large, or that the real one lacks, and can choose the wrong order.", "r²SCAN puts the magnetic metals Cr, Fe and Co too low in energy beside many of their compounds, so this crystal's energy above the hull may be too high."], "caution": "The crystal's structure or ground state is in some doubt; see the notes after the results.", "structure": {"cell": {"a": 3.815, "c": 5.395}, "sites": [["Mg", "1a", 0, 0, 0], ["Cr", "1d", 0.5, 0.5, 0.5], ["Se", "1b", 0, 0, 0.5], ["Se", "1c", 0.5, 0.5, 0]], "relaxed_in": "r²SCAN", "starting_structure": "a calculated one from the Alexandria database"}, "values": {"is_altermagnet": false, "largest_spin_moment_within_a_sphere_μB": 3.68}, "ground_state": {"method": "r²SCAN", "program": "dft", "energy_above_hull_meV_per_atom": 27, "magnetic_order": "antiferromagnetic"}, "notes_on_the_results": {"notes": ["It isn't an altermagnet, since a translation takes one spin's atoms to the other's, which makes the two spins' bands the same at every k-point. None of the orders that were searched is one.", "The remaining notes are on the crystal's structure and ground state.", "The Cr ions lie on a symmetry axis and, by a rough count from the net moment, may have their d level partly filled, and no run started from a Jahn–Teller distortion that alternates from ion to ion. So r²SCAN could have missed a gap that needs such a distortion, or an order of the orbitals or charges."]}}